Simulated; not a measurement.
{"formula": "CeCoSnH2", "space_group": "P6_3/mmc", "property": "plasma frequency and Fermi velocity", "method": {"name": "r²SCAN", "program": "The DFT code and BoltzTraP2 26.3.1", "known_error": "In our tests on 28 metals, its plasma frequencies missed the measured ones by 13% in the median and were mostly too high, most of all in the magnets Fe and FeSn, at 1.7 and 2.6 times the measured."}, "notes": ["BoltzTraP2 interpolated the bands from 858 irreducible k-points. The sums over the Fermi surface are at 300 K, without spin–orbit coupling, averaged over magnetic domains. The plasma frequency is Drude's, unscreened. All electrons are taken to have one mean free path λ, which isn't calculated. Correlations that make electrons heavier are left out.", "These are the figures of the magnetic order that is given, and can change much with that order.", "Where Ce's 4f states lie at the Fermi level, their correlation can make the real velocity and plasma frequency far lower.", "The remaining notes are on the crystal's structure and ground state.", "r²SCAN leaves the 4f electron of trivalent Ce at the Fermi level, which can make an insulator a metal. A partly filled 4f shell has several states in r²SCAN, and a calculation can end in one that is up to 0.1 eV per atom above the lowest.", "r²SCAN can give a metal moments that are too large, or that the real one lacks, and can choose the wrong order.", "r²SCAN puts the magnetic metals Cr, Fe and Co too low in energy beside many of their compounds, so this crystal's energy above the hull may be too high."], "caution": "The crystal's structure or ground state is in some doubt; see the notes after the results.", "values": {"plasma_frequency_eV": 2.18, "rms_fermi_velocity_1e5_m_per_s": 1.89, "resistivity_times_mean_free_path_1e-16_ohm_m2": 21.5, "lowest_plasma_frequency_eV": 2.1, "highest_plasma_frequency_eV": 2.35, "resistivity_times_mean_free_path_along_best_axis_1e-16_ohm_m2": 17.9, "resistivity_times_mean_free_path_along_worst_axis_1e-16_ohm_m2": 23.9}, "structure": {"cell": {"a": 4.354, "c": 8.576}, "sites": [["Ce", "2a", 0, 0, 0], ["Co", "2c", "1/3", "2/3", 0.25], ["Sn", "2d", "1/3", "2/3", 0.75], ["H", "4f", "1/3", "2/3", 0.0654]], "relaxed_in": "r²SCAN", "starting_structure": "a calculated one, made by putting other elements into a structure from the Materials Project or the Crystallography Open Database and relaxing it with the learned potential PET-OMat"}, "ground_state": {"method": "r²SCAN", "program": "dft", "energy_above_hull_meV_per_atom": 46, "magnetic_order": "antiferromagnetic"}, "notes_on_the_results": {"notes": ["The plasma frequency is 2.10 eV in the ab plane and 2.35 along c, with a root mean square of 2.18. On their own k-mesh, these sums have 0.72 states per eV and atom at the Fermi level.", "The resistivity times λ is 23.9 × 10⁻¹⁶ Ω m² in the ab plane and 17.9 along c, with a harmonic mean of 21.5.", "The remaining notes are on the crystal's structure and ground state.", "In its magnetic order, a distortion strains the crystal by up to 0.4% and shifts atoms by up to 0.02 Å, which is averaged out in the structure that is given."]}, "run_times": {"this_property": ["r²SCAN single point with band energies, 8 runs (20 atoms, 432 k-points, spin-polarised): from 48 s (bands at 340 k-points) to 2.6 min (bands at 429 k-points) on 16 vCPUs, summing to 12 min.", "BoltzTraP2, band interpolation and Boltzmann transport, 4 runs (20 atoms, 24 bands): from 6 s (60 irreducible k-points) to 9 s (858 irreducible k-points) on 4 vCPUs (AMD EPYC), summing to 28 s.", "Together these used 3.1 vCPU-hours."]}}